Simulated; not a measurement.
{"formula": "Nb3Br8", "space_group": "R-3m", "property": "relaxed structure and ground state", "method": {"name": "r²SCANh", "program": "dft", "in_general": "The crystal is relaxed with density functional theory in a plane-wave PAW code, using r²SCANh, a hybrid of r²SCAN with a tenth of exact exchange, with spin. DFT starts from a learned potential's guess (PET-MAD or PET-OMat) where that lies near the starting structure, and from the starting structure too where the guess goes far. A few collinear magnetic orders are tried wherever a moment survives, and the relaxation keeps the starting symmetry unless such an order lowers it. All this is at 0 K, for perfectly ordered crystals, without zero-point energy, spin–orbit coupling, a Hubbard U or long-range dispersion forces. Here r²SCAN relaxes each crystal first and searches its magnetic orders. r²SCANh then relaxes it again on a coarser k-mesh, and its energy is corrected to the usual mesh by the change that r²SCAN shows between the two. That leaves an error of about 2 meV per atom in an insulator, and up to 20 in a metal. Where both functionals give a crystal no moments and a gap of over 0.15 eV, and r²SCAN shows that the coarser mesh displaces its structure, that is corrected in the same way."}, "values": {"volume_Å3_per_atom": 27.1, "density_g_per_cm3": 5.11, "formation_energy_eV_per_atom": -1.172, "band_gap_eV": 1.22, "least_direct_gap_eV": 1.31, "magnetic_order": "antiferromagnetic", "net_spin_moment_μB_per_formula_unit": 0.0, "largest_atomic_spin_moment_μB": 0.19}, "structure": {"cell": {"a": 7.115, "c": 40.793}, "sites": [["Nb", "18h", 0.1335, 0.8665, 0.4152], ["Br", "6c", 0, 0, 0.2169], ["Br", "6c", 0, 0, 0.3667], ["Br", "18h", 0.1644, 0.8356, 0.9531], ["Br", "18h", 0.1653, 0.8347, 0.5417]], "relaxed_in": "r²SCANh", "starting_structure": "a measured one from the Crystallography Open Database", "before_relaxation": {"space_group": "R-3m", "cell": {"a": 7.08, "c": 38.975}, "sites": [["Nb", "18h", 0.1357, 0.8643, 0.4159], ["Br", "6c", 0, 0, 0.2152], ["Br", "6c", 0, 0, 0.3648], ["Br", "18h", 0.163, 0.837, 0.9545], ["Br", "18h", 0.1663, 0.8337, 0.5398]]}}, "measured": ["Measured at an unlisted temperature: a = 7.080 Å and c = 38.975 Å (Journal of the Less-Common Metals 11, 31, 1966; COD 1539108). The relaxed volume is 5.7% larger. In the measured cell, the relaxed fractional coordinates put every atom within 0.08 Å of its measured place."], "notes_on_the_results": {"notes": ["Relaxed Nb₃Br₈: space group R-3m, 22 atoms in the primitive cell, 27.10 Å³ per atom, 5.11 g/cm³", "Neighbours: Nb has 6 Br at 2.57 to 2.84 Å and 2 Nb at 2.85 Å [NbBr₆ octahedron, uneven bonds, angles 79 to 112°]. Br1 has 3 Nb at 2.84 Å. Br2 has 3 Nb at 2.58 Å. Br3 has 2 Nb at 2.70 Å (104° apart). Br4 has 2 Nb at 2.57 Å (67° apart).", "The strongest bonds, judged by their lengths, form layers, and the shortest contact between those is Br–Br at 3.88 Å.", "Formation energy: −1.172 eV per atom, from bcc Nb (space group Im-3m) and solid Br₂ (space group Cmce).", "Magnetism: antiferromagnetic, with no net moment. Spins are parallel out to 6.20 Å, and opposed in all of the Nb–Nb pairs at 6.73 Å and in 1/4 at 7.11 Å. The spins form alternating (001) layers, 6.7 to 6.9 Å apart. The moments within atomic spheres, whose radii are about 0.4 of each atom's shortest bond and so grow with it, are Nb ±0.19 μB. r²SCAN searched the magnetic orders from 17 collinear starts, and its best with opposed spins was then relaxed in r²SCANh, as were parallel spins. In r²SCANh it lies 4.9 meV per Nb below them. In r²SCAN itself, the best order with opposed spins lies 7.3 meV per Nb below parallel spins.", "r²SCAN had relaxed the crystal to 27.15 Å³ per atom.", "Band gap (r²SCANh): 1.22 eV, indirect, from the zone-boundary point k = (0, 0, 1.5) to the zone-boundary point k = (0.5, 0, 0.5). The least direct gap is 1.31 eV, at a point near k = (0.09, 0.09, 1.5). On this structure r²SCAN's gap is 0.60 eV, from the zone-boundary point k = (0, 0, 1.5) to the zone-boundary point k = (0, 0.5, 1), and its least direct gap is 0.67 eV. Here k is in the reciprocal axes of the conventional cell."]}, "run_times": {"this_calculation": ["r²SCAN single point, 8 runs (22 atoms): from 7 s (25 k-points, light settings) to 15 s (25 k-points, spin-polarised, light settings) on 4 vCPUs (AMD EPYC), summing to 94 s.", "r²SCAN single point, 17 runs (spin-polarised): from 8 s (22 atoms, 25 k-points, light settings) to 30 s (44 atoms, 18 k-points, light settings) on 16 vCPUs, summing to 4.3 min.", "r²SCAN relaxation, 3 runs (22 atoms, spin-polarised): from 18 s (81 k-points, 2 steps) to 25 s (81 k-points, 5 steps) on 16 vCPUs (AMD EPYC), summing to 66 s.", "r²SCANh single point, 3 runs (22 atoms, 16 k-points, spin-polarised): 34 s to 2.1 min each on 16 vCPUs, summing to 3.7 min.", "PBEsol+U single point, 2 runs (22 atoms, 4 k-points, spin-polarised): 7 s each on 4 vCPUs (AMD EPYC).", "r²SCANh single point, with its SCF unconverged, 2 runs (22 atoms, 16 k-points, spin-polarised): 3.0 to 11 min each on 16 vCPUs.", "r²SCANh single point (22 atoms, 16 k-points, spin-polarised): 3.0 min on 16 vCPUs (AMD EPYC).", "r²SCANh relaxation, 2 runs (22 atoms, 16 k-points, spin-polarised, 5 steps): 1.8 to 2.5 min each on 16 vCPUs.", "r²SCAN single point with band energies, 2 runs (22 atoms, 81 k-points, spin-polarised): 35 s (bands at 48 k-points) and 76 s (bands at 38 k-points) on 16 vCPUs.", "r²SCANh single point with band energies (22 atoms, 16 k-points, bands at 4 k-points, spin-polarised): 2.4 min on 16 vCPUs (AMD EPYC).", "Together these used 9.3 vCPU-hours."]}}